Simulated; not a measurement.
{"formula": "PbSe3", "space_group": "P2_1/m", "property": "electronic permittivity and Born charges", "method": {"name": "HSE06 perturbation theory, with the ions held, on the structure from r²SCAN+rVV10", "program": "dft", "known_error": "In our tests of HSE06 on 19 crystals without moments, the electronic permittivity was typically 2% from the measured one, and at worst 35% too low."}, "notes": ["The structure's stability wasn't tested in HSE06.", "The values leave out spin–orbit coupling.", "The remaining notes are on the crystal's structure and ground state.", "Without spin–orbit coupling, the gap in r²SCAN+rVV10 of a compound of Pb, Bi or Po can be far wider than the real one, as it is in PbTe and Bi₂Te₃."], "caution": "Some of these results are doubtful; see the notes after them.", "structure": {"cell": {"a": 6.066, "b": 4.195, "c": 9.632, "beta": 105.53}, "sites": [["Pb", "2e", 0.2191, 0.25, 0.4126], ["Se", "2e", 0.6929, 0.25, 0.3772], ["Se", "2e", 0.7371, 0.25, -0.0548], ["Se", "2e", 1.0277, 0.25, 0.8506]], "relaxed_in": "r²SCAN+rVV10", "starting_structure": "a calculated one from the Alexandria database"}, "values": {"electronic_permittivity": null, "refractive_index": null, "principal_refractive_indices": null, "birefringence": null, "reflectance_below_the_gap": null, "electronic_polarisability_Å3_per_formula_unit": null, "electronic_permittivity_tensor": null, "born_charges_e": null}, "ground_state": {"method": "r²SCAN+rVV10", "program": "dft", "energy_above_hull_meV_per_atom": 93, "magnetic_order": "none"}, "notes_on_the_results": {"notes": ["The numbers that follow are only as calculated, and are too unsure to count as results. The response to a field didn't converge with the k-points of our usual mesh, and no finer one was run.", "Electronic permittivity ε∞, with the ions held: 14.50 along b, and from 10.05 to 13.25 in the plane of a and c, with a mean of 12.60. Well below the gap and above the vibrations, the mean gives a refractive index of 3.549, and the birefringence is 0.638. Light that passes straight through the layers has indices of 3.283 and 3.808, which differ by 0.525.", "Born charges in e, as means over directions: Pb +3.55 (principal values +2.55, +3.36 and +4.75), Se1 −3.83 (principal values −5.14, −3.74 and −2.60), Se2 +0.51 (principal values −0.83, +0.61 and +1.75), Se3 −0.24 (principal values −1.72, −0.22 and +1.22).", "Where the gap without exact exchange is narrow or closed, as it is here, HSE06's electronic permittivity can be far off.", "The remaining notes are on the crystal's structure and ground state.", "The crystal's relaxation moved far from the starting structure."]}, "run_times": {"this_property": ["HSE06 single point (8 atoms, 36 k-points): 34 s on 16 vCPUs (Intel Xeon).", "HSE06 DFPT permittivity and Born charges with their ground state (8 atoms, 36 k-points): 19 min on 32 vCPUs (Intel Xeon).", "Together these used 10 vCPU-hours."]}}